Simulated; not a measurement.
{"formula": "NiPd2Se6", "space_group": "C2/m", "property": "optical response and colour of a metal", "method": {"name": "r²SCAN+rVV10", "program": "dft", "known_error": "In our tests on 21 metals, its reflectance near 633 nm missed the measured one by 4 percentage points in the median, but by 19 to 28 in copper, TiN and AuAl₂, and in an earlier test by 38 in VN."}, "notes": ["The spectrum is that of independent particles, without local fields or spin–orbit coupling. The free electrons' damping isn't calculated, but taken as 0.1 eV. The transitions between bands are smeared by 0.1 eV, and their lifetimes, which would smooth peaks and dips, are left out.", "A reflectance is a flat surface's at normal incidence, and the colour is that of its mirror reflection in daylight. They and ε are means over polarisations. The film is free-standing and has that mean ε, and the sunlight is AM1.5G. The sphere is far smaller than the wavelength, and a value for a range is a mean over photon energy. The dip is the lowest clear local minimum from 390 to 750 nm, and its place is only rough.", "Local fields would change ε most for light polarised perpendicular to its layers.", "The lowest plasmon is taken as the first energy at which ε₁ rises through zero with an ε₂ under 2, or under 5 if that zero is sharp. The strongest peak of energy loss can lie far higher. Over 8 eV ε₁ often grazes zero, so the plasmon can be many eV wide, and another zero could have counted. Its energy hasn't been tested against measurement."], "structure": {"cell": {"a": 11.263, "b": 3.611, "c": 11.816, "beta": 128.24}, "sites": [["Ni", "2a", 0, 0, 0], ["Pd", "4i", 0.3345, 0, 0.6704], ["Se", "4i", 0.0886, 0, 0.4192], ["Se", "4i", 0.2364, 0, 0.2355], ["Se", "4i", 0.4255, 0, 0.077]], "relaxed_in": "r²SCAN+rVV10", "starting_structure": "a calculated one from the Alexandria database"}, "values": {"unscreened_plasma_energy_of_free_electrons_eV": 2.34, "least_unscreened_plasma_energy_over_polarisations_eV": 2.23, "polarisation_of_plasmon_and_onset": "none, as they are those of the mean ε", "lowest_plasmon_eV": 19.82, "interband_onset_eV": null, "reflectance_percent": {"450 nm": 55, "550 nm": 54, "633 nm": 54, "650 nm": 53}, "permittivity_at_633_nm": {"ε1": 3.6, "ε2": 24}, "dip_in_reflectance": {"wavelength_nm": 700, "reflectance_percent": 52}, "interband_ε2": {"0.5 eV": 14, "0.75 eV": 12, "1 eV": 22, "1.25 eV": 29, "1.5 eV": 28, "2 eV": 24, "3 eV": 10, "5 eV": 4.5}, "colour_CIELAB": {"L*": 79, "a*": -1, "b*": 0, "C*": 1}, "sunlight_absorbed_by_an_opaque_piece_percent": 47, "daylight_through_a_10_nm_film_percent": 20, "width_of_hyperbolic_range_eV": 0.0, "absorption_of_a_small_sphere_in_water_um2_per_um3": {"400 to 700 nm": 16, "700 to 1350 nm": 4.3}, "mean_interband_ε2_from_800_to_2500_nm": 21}, "ground_state": {"method": "r²SCAN+rVV10", "program": "dft", "energy_above_hull_meV_per_atom": 41, "magnetic_order": "none"}, "notes_on_the_results": {"notes": ["The free electrons' plasma energy is 2.34 eV (2.4 along b, 2.4 at 3° from a and 2.2 nearly perpendicular to the ab plane). The mean ε₁ first rises through zero at 0.40 eV, but with an ε₂ of 20 that is too damped to count as a plasmon. The lowest zero that is sharp, or has little loss, is the plasmon at 19.82 eV.", "Up to 8 eV, the mean ε₂ of the transitions between bands has local peaks of 30 at 1.2 eV and 4.9 at 6.9 eV. It is already over 1 at 0.3 eV, the lowest energy that is looked at, so no onset is given. A clear window, in which it stays under 1 just above the plasmon, is looked for only where the plasmon lies under 5 eV.", "At 633 nm, by axis, ε is 1.8 + 29i at 14° from c, 4.2 + 27i along b and 4.9 + 17i at 24° from a. Depending on the polarisation, the reflectance runs from 47 to 59%, a contrast of 12 points.", "Between 0.5 and 5 eV, a small sphere of it in water absorbs with its most prominent peak at 4.35 eV, where its cross-section for each volume is 88 μm² per μm³ and ε is −2.6 + 3.6i for the polarisation that absorbs most. The sphere's plasmon needs ε₁ near −3.5 and a small ε₂.", "From 3.83 eV to 5.06 eV, ε₁ is negative for one polarisation and positive for another, and that is the widest of several such stretches. But to count as hyperbolic it has to be larger in size than ε₂ in both, and no such range is 0.05 eV wide. Within that stretch it comes nearest at 4.29 eV, where ε is −2.9 + 3.8i at 24° from c and 3.3 + 4.3i at 14° from a."]}, "run_times": {"this_property": ["r²SCAN+rVV10 single point with independent-particle optics (9 atoms, 384 k-points, 146 bands, k·p interpolation between the k-points): 66 s on 16 vCPUs (AMD EPYC)."]}}